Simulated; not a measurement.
{"formula": "Ga27As26N", "space_group": "F-43m", "property": "orbital make-up of the electronic states", "method": {"name": "r²SCAN, with Löwdin's projections of the states", "program": "our DFT code", "known_error": "In our tests on 61 crystals, our DFT code and VASP agreed within 0.05 eV on a centre and 1 point on a share nine times in ten, but another choice of orbitals often changes a share by 10 to 60% of itself, and typically moves a centre by 0.1 eV, or by 0.3 for an early metal's d and 0.7 for a metal's p."}, "notes": ["Our DFT code projects the states on free atoms' orbitals, made orthogonal by Löwdin's method, and our own script averages over energy, so counts and shares are approximate.", "A shell's centre is the mean energy of the middle 80% of its filled states, over all its element's atoms, and its marks are the means around their 10% and 90% points. Its count includes its share of the bonds, so a formally empty shell has one too.", "Energies are from the valence-band top, and states are counted down to −12 eV, or −17 for Ga 4s and As 4s. A shell may have gaps between its marks, so its centre is a mean and needn't be a level. Weight in a distant band can pull a mark far out, and the centre too.", "The shares of the highest filled and the lowest empty state are means over any states that are degenerate with them. Those within 0.3 eV can differ, since a flatter band nearby can outweigh that state.", "The rest of the states lies in shells that aren't named, such as most elements' outer s, or in no orbital, as between the atoms."], "caution": "Some of these results are doubtful; see the notes after them.", "values": {"filled_shells": {"Ga 4s": {"electrons_per_atom": 1.0, "centre_eV": -7.02, "lower_mark_eV": -12.0, "upper_mark_eV": -3.6}, "Ga 4p": {"electrons_per_atom": 1.7, "centre_eV": -4.18, "lower_mark_eV": -11.1, "upper_mark_eV": -1.3}, "As 4s": {"electrons_per_atom": 1.4, "centre_eV": -11.01, "lower_mark_eV": -12.8, "upper_mark_eV": -6.6}, "As 4p": {"electrons_per_atom": 3.6, "centre_eV": -3.02, "lower_mark_eV": -6.5, "upper_mark_eV": -1.0}, "N 2p": {"electrons_per_atom": 4.1, "centre_eV": -4.32, "lower_mark_eV": -6.8, "upper_mark_eV": -2.2}}, "shares_within_0.3_eV_of_the_valence_band_top_percent": {"As 4p": 81, "Ga 4p": 15, "N 2p": 1, "the rest": 2}, "shares_within_0.3_eV_of_the_conduction_band_bottom_percent": {"Ga 4s": 37, "Ga 4p": 22, "As 4p": 16, "As 4s": 11, "N 2p": 1, "the rest": 12}, "shares_of_the_highest_filled_state_percent": {"As 4p": 85, "Ga 4p": 12, "N 2p": 1, "the rest": 2}, "shares_of_the_lowest_empty_state_percent": {"Ga 4s": 45, "Ga 4p": 19, "As 4s": 16, "As 4p": 8, "the rest": 13}}, "structure": {"cell": {"a": 16.871}, "sites": [["Ga", "4a", 0, 0, 0], ["Ga", "16e", 0.3213, 0.3213, 0.3213], ["Ga", "16e", 0.6671, 0.6671, 0.6671], ["Ga", "24f", 0.3336, 0, 0], ["Ga", "48h", 0.1663, 0.1663, 0.0005], ["As", "16e", 0.5837, 0.5837, 0.5837], ["As", "16e", 0.9167, 0.9167, 0.9167], ["As", "24g", 0.5829, 0.25, 0.25], ["As", "48h", 0.0863, 0.0863, 0.2503], ["N", "4c", 0.25, 0.25, 0.25]], "relaxed_in": "r²SCAN", "starting_structure": "a calculated one from the Open Quantum Materials Database"}, "ground_state": {"method": "r²SCAN", "program": "our DFT code", "energy_above_hull_meV_per_atom": 34, "magnetic_order": "none"}, "notes_on_the_results": {"notes": ["What a shell has below the lowest energy that is counted, as in the 2s bands of N, O and F, is left out, so its count can be short. That limit may run through a band here, so the marks and centres of Ga 4p may depend on it.", "At the conduction-band bottom the band is so light that few k-points lie near it, so the shares within 0.3 eV of it may be off by 10 points.", "The remaining notes are on the crystal's structure and ground state.", "In r²SCAN, a gap as narrow as this crystal's is often half the real one, or less."]}, "run_times": {"this_property": ["Our DFT code, r²SCAN single point with density of states (54 atoms, 3×3×3 k-mesh, 6×6×6 k-mesh for the density of states): 4.5 min on 16 vCPUs (AMD EPYC)."]}}